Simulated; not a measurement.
{"formula": "Ti5Ta2FeCo2", "space_group": "P4/mbm", "property": "plasma frequency and Fermi velocity", "method": {"name": "r²SCAN", "program": "The DFT code and BoltzTraP2 26.3.1", "known_error": "In our tests on 28 metals, its plasma frequencies missed the measured ones by 13% in the median and were mostly too high, most of all in the magnets Fe and FeSn, at 1.7 and 2.6 times the measured."}, "notes": ["BoltzTraP2 interpolated the bands from 483 irreducible k-points. The sums over the Fermi surface are at 300 K, without spin–orbit coupling. The plasma frequency is Drude's, unscreened. All electrons are taken to have one mean free path λ, which isn't calculated. Correlations that make electrons heavier are left out.", "These are the figures of the magnetic order that is given, and can change much with that order.", "The remaining notes are on the crystal's structure and ground state.", "r²SCAN puts the magnetic metals Cr, Fe and Co too low in energy beside many of their compounds, so one that has been made can seem unstable, most of all where that element is among its competing phases.", "r²SCAN can give a metal moments that are too large, or that the real one lacks, and can choose the wrong order."], "values": {"plasma_frequency_eV": 2.98, "rms_fermi_velocity_1e5_m_per_s": 2.27, "resistivity_times_mean_free_path_1e-16_ohm_m2": 14.2, "lowest_plasma_frequency_eV": 1.92, "highest_plasma_frequency_eV": 4.4, "resistivity_times_mean_free_path_along_best_axis_1e-16_ohm_m2": 7.07, "resistivity_times_mean_free_path_along_worst_axis_1e-16_ohm_m2": 28.5, "spin_polarisation_of_current_percent": -10}, "structure": {"cell": {"a": 10.044, "c": 2.984}, "sites": [["Ti", "2c", 0, 0.5, 0.5], ["Ti", "8j", 0.0553, 0.1982, 0.5], ["Ta", "4g", 0.1784, 0.6784, 0], ["Fe", "2a", 0, 0, 0], ["Co", "4g", 0.3695, 0.8695, 0]], "relaxed_in": "r²SCAN", "starting_structure": "a calculated one from the Alexandria database"}, "ground_state": {"method": "r²SCAN", "program": "dft", "energy_above_hull_meV_per_atom": 111, "magnetic_order": "ferromagnetic"}, "notes_on_the_results": {"notes": ["The plasma frequency is 1.92 eV in the ab plane and 4.40 along c, with a root mean square of 2.98.", "The resistivity times λ is 28.5 × 10⁻¹⁶ Ω m² in the ab plane and 7.07 along c, with a harmonic mean of 14.2.", "The mean plasma frequency is 2.01 eV for the majority spin and 2.21 eV for the minority spin, which add in squares. In these sums the two spins have 0.53 and 0.47 states per eV and atom, with root-mean-square velocities of 2.09 and 2.45 × 10⁵ m/s. With one relaxation time, the current's spin polarisation is 10%, in favour of the minority spin."]}, "run_times": {"this_property": ["r²SCAN single point with band energies, 8 runs (20 atoms, 288 k-points, spin-polarised): from 36 s (bands at 90 k-points) to 3.3 min (bands at 320 k-points) on 16 vCPUs, summing to 14 min.", "BoltzTraP2, band interpolation and Boltzmann transport, 4 runs (20 atoms, 35 bands): from 5 s (42 irreducible k-points) to 8 s (483 irreducible k-points) on 4 vCPUs (Intel Xeon), summing to 25 s.", "Together these used 3.9 vCPU-hours."]}}